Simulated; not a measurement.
{"formula": "Ca9Sn3N2", "space_group": "P-3m1", "property": "magnetic moments under pressure", "method": {"name": "r²SCAN, from cells of slightly less and more volume with the shape and atoms relaxed, at 0 K", "program": "dft", "known_error": "In our tests of r²SCAN on three strongly magnetic metals, the net moment's fall with pressure was within 12% of the measured one in two of them, but three times too small in YFe₂, and in 29 crystals whose d ln m/d ln V was 1 or more, another meta-GGA found no magnetic order in half, and typically differed by a factor of two in the rest."}, "notes": ["The values leave out spin–orbit coupling.", "The remaining notes are on the crystal's structure and ground state.", "r²SCAN can give a metal moments that are too large, or that the real one lacks, and can choose the wrong order."], "values": {"log_moment_slope_with_log_volume": -0.15, "hydrostatic_bulk_modulus_GPa": 44.0}, "structure": {"cell": {"a": 6.966, "c": 8.562}, "sites": [["Ca", "3e", 0.5, 0, 0], ["Ca", "6i", 0.1751, 0.8249, 0.3203], ["Sn", "1a", 0, 0, 0], ["Sn", "2d", "1/3", "2/3", 0.661], ["N", "2d", "1/3", "2/3", 0.1667]], "relaxed_in": "r²SCAN", "starting_structure": "a calculated one from the Alexandria database"}, "ground_state": {"method": "r²SCAN", "program": "dft", "energy_above_hull_meV_per_atom": 0, "magnetic_order": "ferromagnetic"}, "notes_on_the_results": {"notes": ["With 2% less and more volume (steps of 0.02 in ln V), and the shape and atoms relaxed, in the same magnetic order, the pressure changes by +0.92 and −0.84 GPa, which is a bulk modulus of 44.0 GPa. Each 1% of volume changes a by 0.33% and c by 0.34%.", "The integral of the spin density's size, which is 0.07 μB per atom, changes by +0.17% when squeezed and by −0.42% when stretched, so d ln m/d ln V is −0.15. The net moment changes by +0.002 and −0.005 μB per formula unit."]}, "run_times": {"this_property": ["r²SCAN relaxation in a fixed cell, 5 runs (14 atoms, 288 k-points, spin-polarised): from 32 s (2 steps) to 46 s (4 steps) on 16 vCPUs (AMD EPYC), summing to 3.1 min."]}}